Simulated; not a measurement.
{"formula": "MgZnSe2", "space_group": "P-4m2", "property": "Seebeck coefficient against doping and temperature", "of": {"carriers": "holes"}, "method": {"name": "Boltzmann equation at a constant relaxation time, on HSE06's bands with spin–orbit coupling, as our own script fitted them to its levels and r²SCAN's", "program": "The DFT code and BoltzTraP2 26.3.1"}, "notes": ["BoltzTraP2 interpolated the bands from 148 k-points that symmetry leaves distinct, and misses further points near the edges by about 1 meV.", "Each mass is that of one parabolic band with as many holes and the same conductivity or Seebeck coefficient.", "The values without an axis are for grains of all orientations side by side.", "While one sign of carrier conducts, the coefficient depends on how the relaxation time changes with energy, and not on its length. The second set of values has scattering in proportion to the density of states, which in doped crystals missed measurements by more, nearly always falling short, and sometimes had the wrong sign.", "Doping only moves the Fermi level in the static crystal's bands, which is crude at 10²¹ per cm³. Phonon drag and polarons are left out, and whether the crystal can be so doped or so heated isn't calculated.", "The remaining notes are on the crystal's structure and ground state.", "The gap in r²SCAN+rVV10 is typically 20 to 30% too narrow, by our tests."], "caution": "Some of these results are doubtful; see the notes after them.", "values": {"net_doping_per_cm3": [1e+18, 1e+19, 1e+20, 1e+21], "seebeck_coefficient_microvolt_per_K": {"300 K": [543, 346, 165, 55], "600 K": [645, 448, 256, 107], "900 K": [711, 513, 318, 151]}, "seebeck_coefficient_with_scattering_by_density_of_states_microvolt_per_K": {"300 K": [475, 282, 114, 23], "600 K": [576, 379, 191, 54], "900 K": [636, 438, 245, 85]}, "seebeck_coefficient_by_axis_microvolt_per_K": {"a": {"300 K": [542, 346, 165, 55], "600 K": [646, 448, 257, 108], "900 K": [712, 515, 320, 154]}, "c": {"300 K": [544, 347, 165, 54], "600 K": [645, 447, 255, 105], "900 K": [707, 509, 314, 144]}}, "conductivity_over_relaxation_time_1e18_per_ohm_m_s": {"300 K": [0.03, 0.3, 2.9, 25], "600 K": [0.027, 0.27, 2.7, 24], "900 K": [0.025, 0.25, 2.5, 23]}, "conductivity_over_relaxation_time_by_axis_1e18_per_ohm_m_s": {"a": {"300 K": [0.03, 0.3, 3.0, 25], "600 K": [0.028, 0.28, 2.8, 25], "900 K": [0.026, 0.26, 2.6, 24]}, "c": {"300 K": [0.028, 0.28, 2.7, 23], "600 K": [0.026, 0.26, 2.5, 22], "900 K": [0.024, 0.24, 2.3, 21]}}, "fermi_level_below_the_valence_band_top_eV": {"300 K": [-0.09, -0.03, 0.05, 0.22], "600 K": [-0.25, -0.13, 0.0, 0.2], "900 K": [-0.43, -0.25, -0.07, 0.17]}, "conductivity_mass_in_electron_masses": {"300 K": [0.95, 0.95, 0.98, 1.1], "600 K": [1.0, 1.0, 1.0, 1.2], "900 K": [1.1, 1.1, 1.1, 1.2]}, "seebeck_mass_in_electron_masses": {"300 K": [1.5, 1.5, 1.5, 1.9], "600 K": [1.6, 1.6, 1.7, 1.9], "900 K": [1.8, 1.8, 1.8, 2.0]}, "highest_power_factor_over_relaxation_time_1e10_W_per_m_K2_s": {"300 K": 8.2, "600 K": 27, "900 K": 53}, "doping_at_that_power_factor_per_cm3": {"300 K": 2e+20, "600 K": 1e+21, "900 K": 1e+21}, "seebeck_coefficient_at_that_power_factor_microvolt_per_K": {"300 K": 117, "600 K": 107, "900 K": 151}, "gap_of_these_bands_eV": 2.8}, "structure": {"cell": {"a": 4.08, "c": 5.817}, "sites": [["Mg", "1a", 0, 0, 0], ["Zn", "1c", 0.5, 0.5, 0.5], ["Se", "2g", 0, 0.5, 0.2629]], "relaxed_in": "r²SCAN+rVV10", "starting_structure": "an ordered model of a disordered alloy, made by putting other elements into a structure from the Materials Project or the Crystallography Open Database and relaxing it with the learned potential PET-OMat"}, "ground_state": {"method": "r²SCAN+rVV10", "program": "dft", "energy_above_hull_meV_per_atom": 30, "magnetic_order": "none"}, "notes_on_the_results": {"notes": ["The bands are r²SCAN's, corrected by a fit to HSE06's own levels at 63 k-points. Near the edges the fit misses a point that is left out of it by about 1 meV, on average.", "The bands have a gap of 2.80 eV, against a gap of 2.36 eV in r²SCAN with spin–orbit coupling.", "Within 0.3 eV of their top, the valence bands have maxima at Γ (one valley, shared by 2 bands).", "The highest power factor is sought among the dopings of 10¹⁷ to 10²¹ per cm³ that give the coefficient the carriers' own sign, and leave the Fermi level within 0.5 eV of the gap. At 600 and 900 K it is still rising at one of those limits.", "The remaining notes are on the crystal's structure and ground state.", "Another structure of this formula, one from Alexandria in space group Pna2_1, lies 6 meV per atom below the crystal."], "on_the_method": {"known_error": "In our only tests with gaps over 1 eV in r²SCAN, on three oxides and TiCoSb, whose gaps reach 2.2 eV, it fell short of all 14 measured coefficients, typically by a third."}}, "run_times": {"this_property": ["r²SCAN single point, 2 runs (4 atoms): 5 s (96 k-points) and 6 s (392 k-points) on 4 vCPUs (AMD EPYC).", "r²SCAN single point with band energies, 2 runs (4 atoms, 96 k-points): 4 s (bands at 3 k-points) and 8 s (bands at 78 k-points) on 4 vCPUs (AMD EPYC).", "r²SCAN+SOC single point with band energies, 5 runs (4 atoms, 96 k-points): from 8 s (bands at 15 k-points) to 20 s (bands at 50 k-points) on 4 vCPUs (AMD EPYC), summing to 74 s.", "Gaussian-process model of a hybrid's correction to the bands, 3 runs: 1 to 2 s each on 4 vCPUs (AMD EPYC), summing to 5 s.", "HSE06+SOC single point with band energies, 2 runs (4 atoms, 64 k-points, light settings): 56 s (bands at 20 k-points) and 78 s (bands at 28 k-points) on 16 vCPUs (AMD EPYC).", "BoltzTraP2, band interpolation and Boltzmann transport (4 atoms, 12 bands, 148 irreducible k-points): 17 s on 4 vCPUs (AMD EPYC).", "BoltzTraP2, band interpolation and search for valleys (4 atoms, 12 bands, 148 irreducible k-points): 13 s on 4 vCPUs (AMD EPYC).", "Together these used 45 vCPU-minutes."]}}